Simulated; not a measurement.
{"formula": "Pd5CuGe", "space_group": "C2/c", "property": "relaxed structure and formation energy", "method": {"name": "r²SCAN", "program": "dft", "known_error": "On alloys and other crystals with few anions or none in our tests, it missed measured formation enthalpies by 0.05 eV per atom and volumes by 1.5% on average. Its competing phases and elements may have used any of our builds. Put on one zero, their energies agreed within 0.13 meV per atom in nine of ten, but about one magnetic run in fifty ended in another state."}, "notes": ["A learned potential took the relaxation's first steps, and DFT finished it. No distortion of lower symmetry was looked for, except any that an order of spins or orbitals brings, so the crystal may be unstable against one.", "The hull is built from a list of measured and predicted phases of these elements, in the same method. Most of those were relaxed by a learned potential and then loosely by DFT, which in a few left the potential's cell as it was.", "In our tests the cohesive energies of 22 transition metals missed by 0.4 eV per atom on average, and a compound carries its elements' errors in proportion.", "The states at the Fermi level are averaged over about 0.1 eV.", "A label such as Pd1 counts that element's sites, in the structure's order.", "The formation energy is relative to fcc Pd (ferromagnetic in r²SCAN, unlike the real metal; the moments lower that metal by about 10 meV per Pd atom), fcc Cu and diamond Ge.", "Our list of phases has no other structure of this formula, so none was compared."], "values": {"formation_energy_eV_per_atom": -0.263, "energy_above_hull_meV_per_atom": 33, "cohesive_energy_eV_per_atom": 4.3, "band_gap_eV": 0.0, "states_at_fermi_level_per_eV_per_atom": 0.37, "unenhanced_sommerfeld_coefficient_mJ_per_K2_per_mol_of_atoms": 0.88, "density_g_per_cm3": 10.73, "volume_Å3_per_atom": 14.78, "magnetic_order": "none", "dimensions_of_bonding": 3, "is_polar": false, "nearest_neighbours_Å": {"Cu–Cu": 2.4, "Pd–Ge": 2.41}, "neighbours": {"Pd1": "2 Ge at 2.68 Å, 8 Pd (4 at 2.88, 2 at 2.91 and 2 at 2.92 Å) and 2 Cu at 2.90 Å", "Pd2": "1 Ge at 2.44 Å, 2 Cu at 2.65 and 2.69 Å and 9 Pd at 2.67 to 3.08 Å", "Pd3": "2 Ge at 2.41 and 2.45 Å, 2 Cu at 2.67 and 2.69 Å and 9 Pd at 2.69 to 3.13 Å", "Cu": "2 Cu at 2.40 Å (180° apart) and 10 Pd at 2.65 to 2.90 Å [icosahedron]", "Ge": "8 Pd at 2.41 to 2.68 Å"}, "shortest_distances_of_other_pairs_Å": {"Ge–Ge": 3.71}, "lowest_mixture_of_other_formulas": [{"formula": "Pd5Ge", "space_group": "C2/m", "share_of_atoms": 0.6, "formation_energy_eV_per_atom": -0.31, "structure_is_from": "the Materials Project"}, {"formula": "Pd6Cu5Ge", "space_group": "Cmmm", "share_of_atoms": 0.343, "formation_energy_eV_per_atom": -0.249, "structure_is_from": "OQMD"}, {"formula": "Pd3Ge", "space_group": "Pnma", "share_of_atoms": 0.057, "formation_energy_eV_per_atom": -0.439, "structure_is_by_analogy": true}], "energy_above_that_mixture_meV_per_atom": 33}, "structure": {"cell": {"a": 6.866, "b": 13.151, "c": 4.8, "beta": 107.31}, "sites": [["Pd", "4e", 0, 0.2004, 0.25], ["Pd", "8f", 0.1591, 0.4376, 0.5952], ["Pd", "8f", 0.2223, 0.1447, 0.8402], ["Cu", "4a", 0, 0, 0], ["Ge", "4e", 0, 0.7091, 0.25]], "relaxed_in": "r²SCAN", "before_relaxation": {"source": "a calculated one from the Alexandria database", "space_group": "C2/c", "cell": {"a": 6.877, "b": 13.414, "c": 4.858, "beta": 107.24}, "sites": [["Pd", "4e", 0, 0.2012, 0.25], ["Pd", "8f", 0.1572, 0.4369, 0.5951], ["Pd", "8f", 0.2234, 0.1436, 0.8412], ["Cu", "4a", 0, 0, 0], ["Ge", "4e", 0, 0.7107, 0.25]]}}, "notes_on_the_results": {"notes": ["No lower state came from starting with parallel spins."]}, "run_times": {"relaxation_and_ground_state": ["The learned potential PET-MAD, first guess at the structure, which DFT may not use (14 atoms): 12 s on 4 vCPUs (AMD EPYC).", "r²SCAN single point, 2 runs (14 atoms): 27 s (48 k-points, spin-polarised) and 41 s (160 k-points, light settings) on 4 vCPUs (Intel Xeon).", "r²SCAN single point, 3 runs (14 atoms): from 12 s to 17 s (both of those: 160 k-points, spin-polarised, light settings) on 16 vCPUs (Intel Xeon), summing to 46 s.", "r²SCAN relaxation (14 atoms, 189 k-points, 5 steps): 12 s on 16 vCPUs (AMD EPYC).", "r²SCAN single point with band energies (14 atoms, 216 k-points, bands at 332 k-points): 33 s on 16 vCPUs (Intel Xeon).", "Together these used 30 vCPU-minutes."]}}